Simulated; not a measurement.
{"formula": "Cs2ReO3Cl3", "space_group": "Pnma", "property": "refractive index and optical absorption", "method": {"name": "r²SCAN+rVV10 by independent particles, moved to HSE06's gap, without excitons, local fields, phonons or spin–orbit coupling", "program": "dft", "known_error": "In our tests on 54 crystals with direct gaps over 1.2 eV, it missed the refractive index measured below the gap by 3% on average, while Abbe numbers were about a quarter too high, and absorption near the edge was often only half the measured."}, "notes": ["If p, d or f levels of Re form a band edge, spin–orbit coupling mixes them, which can brighten a weak or forbidden transition, though not one that parity forbids, and can shrink the spread between polarisations.", "The onsets share the error of HSE06's gap. In our tests on 25 oxides of early transition metals to which it gave 2 to 4 eV, HSE06 missed the measured gap, mostly an edge of absorption, by 0.4 eV on average, and was usually too wide.", "Coordinates of k are in the reciprocal axes of the conventional cell.", "The remaining notes are on the crystal's structure and ground state.", "The gap in r²SCAN+rVV10 is typically 20 to 30% too narrow, by our tests."], "caution": "Some of these results are doubtful; see the notes after them.", "values": {"refractive_index_at_long_wavelengths": 1.86, "electronic_permittivity": 3.46, "refractive_index_at_589_nm": 1.91, "refractive_index_at_589_nm_by_polarisation": {"along a": 1.81, "along b": 1.97, "along c": 1.96}, "birefringence_at_long_wavelengths": 0.131, "birefringence_at_589_nm": 0.158, "abbe_number": 21, "onset_of_direct_absorption_at_1_per_μm_eV": 3.6, "onset_above_band_gap_eV": 0.01, "onset_of_direct_absorption_at_10_per_μm_eV": 4.58, "direct_absorption_at_589_nm_per_μm": 0, "efficiency_of_an_ideal_solar_cell_0.5_μm_thick_by_direct_absorption_percent": 0.8}, "structure": {"cell": {"a": 10.477, "b": 6.896, "c": 12.474}, "sites": [["Cs", "4c", 0.0365, 0.25, 0.1783], ["Cs", "4c", 0.3406, 0.25, 0.9086], ["Re", "4c", 0.3136, 0.25, 0.5658], ["O", "4c", 0.4174, 0.25, 0.6723], ["O", "8d", 0.1356, 0.5541, 0.9915], ["Cl", "4c", 0.118, 0.25, 0.4447], ["Cl", "8d", 0.1767, 0.0164, 0.6691]], "relaxed_in": "r²SCAN+rVV10", "starting_structure": "a calculated one from the Materials Project"}, "ground_state": {"method": "r²SCAN+rVV10", "program": "dft", "energy_above_hull_meV_per_atom": 0, "magnetic_order": "none"}, "notes_on_the_results": {"notes": ["Every transition is moved up by 0.93 eV, which makes the least direct gap 3.60 eV, as in HSE06. That is also its band gap, to within 0.02 eV.", "The transition across r²SCAN+rVV10's least direct gap, at the zone-boundary point k = (0.5, 0, 0.5), is forbidden or nearly so: its Kane energy 2|p|²/m is under 0.01 eV. The first transition at that point whose mean Kane energy is 1 eV or more lies 1.03 eV higher.", "Some polarisation reaches 1 per μm at 3.60 eV, and at 4.02 eV all of them do, a spread of 0.42 eV. By axis, it is first reached at 4.02 eV along a, 3.60 eV along b and 3.86 eV along c.", "Up to 11 eV, the mean ε₂, smoothed by 0.1 eV, has 6 peaks, of which the lowest in energy and the most prominent are 4.8 at 5.1 eV, 3.0 at 5.8 eV, 4.2 at 8.4 eV and 6.0 at 9.8 eV.", "Spin–orbit coupling, which is left out, narrows the least direct gap by 0.10 eV, and may move the onsets by as much."]}, "run_times": {"this_property": ["HSE06 single point with band energies (36 atoms, 12 k-points, bands at 8 k-points): 47 s on 32 vCPUs (AMD EPYC).", "r²SCAN+rVV10 single point with independent-particle optics (36 atoms, 24 k-points, 327 bands, k·p interpolation between the k-points): 77 s on 16 vCPUs (AMD EPYC).", "r²SCAN+rVV10 single point with independent-particle optics (36 atoms, 24 k-points, 1 k-point for the optics, 92 empty bands): 38 s on 16 vCPUs (AMD EPYC).", "Together these used 56 vCPU-minutes."]}}